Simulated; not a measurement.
{"material": "amorphous SiO₂/largely crystalline HfO₂ with an oxide layer of 75% In and 25% Ho", "family": "dipole layers between amorphous silica and largely crystalline hafnia", "design": {"dopant": "Ho", "codopant": "In", "share": 75}, "added_cations_1e14_per_cm2": {"Ho": 1.81, "In": 5.44}, "method": "Learned potentials made this structure. NEP89 quenched the two films, and PET-MAD relaxed them, and then, with every mass set to 25 u, melted the middle of the stack at 5000 K, held it at 3200 K for 4.5 ps, cooled it to 1400 K in 9 ps and then to 100 K, and relaxed it. r²SCAN in our DFT code at 500 eV (PAW, Γ point, dipole correction) then relaxed it for up to 12 steps, towards 0.12 eV/Å. Atoms tagged 0 stayed where the potentials put them, and those tagged 2 moved as one body. The undoped stacks' and crystalline oxides' values were calculated beforehand in our DFT code, with the same PAW files. A threshold shift is the vacuum step of a blank, which is the same stack with a layer of HfO₂, less this stack's. The learned potential is poor for open 4f shells, so it melted Y in place of Ho, and only the DFT relaxation tells the two apart. There Ho is trivalent, with its 4f electrons held in the core, so their levels are left out of the gap.", "check_against_measurements": "This method missed its check: for six elements, differences between mean shifts were 0.32 V off, where 0.25 was allowed and predicting no change gives 0.44. That supports a large change's direction, and not its size. The other quantities are unchecked. No measured shift was compared for Ho. No measured shift was compared for In.", "limits": "There is no silicon channel, gate metal or fixed charge, and the layer was put at the interface by hand. The potentials have no explicit long-range electrostatics. PET-MAD's energies favour large dipoles more than r²SCAN's do, so it probably exaggerates differences between layers. The slab's free faces can set its gap. The melt's height is fixed by an assumed volume for each oxide, which the added thickness mostly repeats.", "note": "This is one small glass. Its step scatters from glass to glass by 0.6 to 1.2 V, depending on the layer, so only the mean of many is a prediction. A state's shares are as our DFT code divides it among the atoms, and another division would give other shares.", "caution": "Some of these results are doubtful; see the notes after them.", "zero_of_the_shifts": "The blank only adds HfO₂ to HfO₂, which should shift nothing, yet its vacuum step lies 0.26 ± 0.05 V from that of the stack with no layer, for an unknown cause. So the zero of these shifts is unsure by about that much, and those from the blank were mostly more negative than the measured ones. This layer's mean shift is negative from the blank and positive from the stack with no layer, so the calculation doesn't show which way it moves a threshold.", "threshold_shift_of_all_cells_V": {"mean": -0.193, "standard_error": 0.067, "cells": 126, "mean_from_the_stack_with_no_layer": 0.059}, "r2SCAN": {"vacuum_step_hafnia_less_silica_eV": -0.18, "slab_gap_eV": 2.342, "highest_filled_state_shares": {"O": 0.95, "Si": 0.0, "Hf": 0.05, "Ho": 0.0, "In": 0.0}, "lowest_empty_state_shares": {"O": 0.55, "Si": 0.03, "Hf": 0.04, "Ho": 0.0, "In": 0.37}, "threshold_shift_V": -1.642, "largest_force_left_eV_per_angstrom": 0.051, "dopants": {"Ho": {"effective_coordination_number": 6.07, "oxygen_bond_angstrom": 2.321, "share_of_its_oxygens_on_Si": 0.31, "share_of_its_oxygens_on_Hf": 0.69}, "In": {"effective_coordination_number": 4.5, "oxygen_bond_angstrom": 2.12, "share_of_its_oxygens_on_Si": 0.45, "share_of_its_oxygens_on_Hf": 0.55}}, "Si_O_Si_bridges": 43, "oxygens_on_one_Si": 10, "O_O_bonds": 0}, "structure_from_the_learned_potentials": {"cell_angstrom": [10.5, 10.5, 29.0], "elements": "O O Si O O O O O O Si Si Si Si O O Si O Si O O O Si Si O O Si O O Si O O O O Si O Si Si O O Si O O O O O O O O Si O O O Si O O O O Si Si Si Si O Si Si O O O O O Si O O Hf O O Hf O Hf Hf O O O Hf Hf O O Hf O Hf O Hf O O O Hf O Hf O O O O O Hf O O O O O O O O O O O O O O O O Hf O O Hf Hf O O O Hf O O Hf Hf O O O Hf O O Hf Hf O Hf Hf Hf O O O O Ho O O O In O O Ho O O In In In In In O", "tags": "11001001010010001110111011101010100111100110100101100101011000010011101021212121212121112222221211111221222211121111211111121122221122221221212211111111111111111111", "positions_angstrom": [[1.859, 4.158, 12.094], [4.159, 8.442, 9.879], [0.344, 5.976, 6.212], [9.718, 9.804, 5.401], [5.966, 2.846, 10.634], [4.152, 6.838, 7.899], [7.251, 0.693, 5.285], [9.421, 4.417, 11.407], [0.529, 8.757, 7.52], [6.809, 9.593, 11.181], [0.458, 9.596, 8.892], [3.5, 6.407, 6.472], [5.943, 6.482, 11.281], [6.832, 5.11, 6.762], [0.654, 3.058, 7.944], [5.507, 4.121, 6.631], [6.994, 10.287, 9.744], [9.614, 8.772, 11.408], [7.326, 5.77, 11.714], [6.113, 8.684, 7.905], [1.63, 2.128, 10.32], [5.095, 3.935, 9.737], [8.677, 5.759, 10.826], [4.323, 5.068, 6.016], [0.128, 9.411, 12.497], [2.833, 8.595, 10.841], [3.14, 1.881, 12.38], [5.189, 3.599, 8.139], [0.473, 2.065, 9.228], [5.562, 2.706, 5.759], [9.493, 7.125, 11.218], [8.28, 10.356, 7.489], [6.022, 0.321, 11.937], [6.818, 10.139, 8.172], [4.544, 0.043, 5.369], [2.578, 3.001, 11.271], [3.981, 1.907, 13.806], [6.31, 8.056, 11.029], [9.693, 9.306, 9.868], [5.759, 1.071, 5.922], [3.595, 9.379, 7.52], [4.97, 6.422, 12.583], [5.409, 5.511, 10.084], [9.48, 6.137, 7.142], [3.763, 0.54, 14.669], [8.721, 3.647, 7.493], [3.735, 7.748, 5.51], [1.697, 9.134, 9.822], [0.486, 8.895, 5.886], [9.592, 2.19, 10.114], [8.202, 5.573, 9.251], [1.92, 6.02, 6.69], [4.563, 8.34, 8.324], [7.865, 2.234, 12.213], [1.916, 9.595, 5.441], [3.616, 3.659, 10.257], [0.292, 7.362, 5.316], [5.572, 6.536, 14.119], [6.278, 1.935, 11.943], [8.717, 0.44, 6.017], [3.476, 9.358, 5.891], [0.119, 4.393, 5.734], [10.071, 3.192, 6.728], [9.287, 2.805, 11.581], [9.642, 1.796, 6.016], [0.574, 0.648, 8.516], [2.347, 7.238, 11.598], [3.251, 9.641, 11.992], [5.489, 2.376, 13.332], [8.234, 5.179, 7.63], [8.216, 9.459, 11.986], [5.866, 0.78, 7.518], [6.66, 5.98, 22.188], [5.656, 5.034, 14.72], [4.911, 7.094, 21.897], [8.182, 7.501, 15.744], [6.658, 4.607, 23.66], [4.853, 4.661, 19.63], [1.412, 3.316, 23.288], [4.433, 8.371, 18.402], [3.162, 4.608, 23.659], [6.893, 8.713, 19.469], [8.411, 8.567, 23.284], [2.068, 1.726, 16.488], [1.414, 9.822, 21.701], [5.144, 0.308, 17.666], [8.534, 5.131, 19.205], [10.158, 6.027, 20.018], [3.16, 5.98, 22.186], [3.16, 9.857, 23.66], [10.161, 0.734, 22.184], [10.161, 4.61, 23.661], [3.161, 2.166, 23.715], [6.661, 7.416, 23.713], [1.296, 10.235, 19.248], [1.412, 4.571, 21.704], [0.273, 5.405, 16.256], [9.994, 9.398, 18.194], [5.011, 5.601, 17.853], [5.127, 2.826, 19.322], [6.992, 7.272, 14.146], [8.409, 4.572, 21.705], [8.411, 3.316, 23.288], [2.244, 10.221, 17.202], [10.161, 2.168, 23.712], [3.16, 7.416, 23.71], [4.911, 1.845, 21.898], [10.161, 7.419, 23.712], [2.08, 8.627, 14.887], [8.582, 2.204, 15.427], [8.191, 0.938, 17.884], [8.409, 9.821, 21.7], [10.018, 4.422, 17.895], [10.124, 0.527, 20.133], [5.824, 3.042, 16.45], [1.689, 8.311, 19.263], [8.41, 7.096, 21.896], [6.446, 8.198, 16.563], [6.603, 5.739, 19.957], [6.309, 1.934, 18.048], [1.873, 5.852, 17.434], [6.629, 0.677, 19.98], [9.472, 2.493, 17.3], [6.66, 0.731, 22.187], [3.157, 0.329, 19.965], [3.096, 3.019, 17.419], [10.16, 9.86, 23.654], [1.412, 8.567, 23.284], [4.91, 9.818, 21.703], [1.412, 1.848, 21.897], [8.473, 10.093, 19.375], [1.511, 6.43, 19.289], [4.912, 4.569, 21.702], [6.662, 2.166, 23.714], [6.661, 9.858, 23.659], [4.911, 8.564, 23.286], [3.191, 5.729, 20.071], [8.41, 1.847, 21.896], [3.16, 0.731, 22.188], [6.178, 7.27, 18.297], [1.41, 7.096, 21.895], [4.96, 9.962, 19.535], [10.16, 5.982, 22.188], [4.912, 3.315, 23.286], [7.88, 3.374, 18.444], [0.599, 1.508, 17.871], [1.637, 5.443, 14.669], [8.765, 5.357, 15.381], [4.142, 9.21, 16.3], [4.29, 7.19, 14.911], [10.22, 7.298, 16.202], [8.027, 6.467, 17.783], [9.329, 0.631, 14.094], [3.123, 2.976, 14.713], [8.998, 9.378, 15.188], [3.919, 4.588, 16.25], [10.234, 2.24, 12.81], [0.577, 3.228, 15.849], [1.939, 10.14, 13.403], [2.52, 6.996, 13.59], [0.446, 9.25, 16.247], [1.132, 3.524, 13.849], [7.289, 3.885, 15.267], [0.817, 0.646, 14.884]]}, "structure_after_r2SCAN": {"cell_angstrom": [10.5, 10.5, 29.0], "elements": "O O Si O O O O O O Si Si Si Si O O Si O Si O O O Si Si O O Si O O Si O O O O Si O Si Si O O Si O O O O O O O O Si O O O Si O O O O Si Si Si Si O Si Si O O O O O Si O O Hf O O Hf O Hf Hf O O O Hf Hf O O Hf O Hf O Hf O O O Hf O Hf O O O O O Hf O O O O O O O O O O O O O O O O Hf O O Hf Hf O O O Hf O O Hf Hf O O O Hf O O Hf Hf O Hf Hf Hf O O O O Ho O O O In O O Ho O O In In In In In O", "tags": "11001001010010001110111011101010100111100110100101100101011000010011101021212121212121112222221211111221222211121111211111121122221122221221212211111111111111111111", "positions_angstrom": [[1.745, 4.29, 11.881], [4.192, 8.492, 9.882], [0.344, 5.976, 6.212], [9.718, 9.804, 5.401], [5.94, 2.865, 10.589], [4.152, 6.838, 7.899], [7.251, 0.693, 5.285], [9.336, 4.421, 11.354], [0.529, 8.757, 7.52], [6.88, 9.628, 11.15], [0.458, 9.596, 8.892], [3.5, 6.407, 6.472], [5.928, 6.567, 11.173], [6.832, 5.11, 6.762], [0.654, 3.058, 7.944], [5.507, 4.121, 6.631], [7.023, 10.368, 9.727], [9.64, 8.712, 11.391], [7.245, 5.772, 11.694], [6.113, 8.684, 7.905], [1.585, 2.132, 10.294], [5.078, 3.971, 9.713], [8.596, 5.763, 10.806], [4.323, 5.068, 6.016], [0.292, 9.135, 12.416], [2.823, 8.631, 10.796], [3.067, 2.012, 12.298], [5.189, 3.599, 8.139], [0.438, 2.061, 9.204], [5.562, 2.706, 5.759], [9.438, 7.086, 11.204], [8.28, 10.356, 7.489], [6.033, 0.323, 11.921], [6.818, 10.139, 8.172], [4.544, 0.043, 5.369], [2.507, 3.102, 11.166], [3.906, 2.158, 13.719], [6.446, 8.089, 10.86], [9.715, 9.244, 9.846], [5.759, 1.071, 5.922], [3.595, 9.379, 7.52], [4.87, 6.697, 12.373], [5.402, 5.544, 10.014], [9.48, 6.137, 7.142], [3.644, 0.827, 14.591], [8.721, 3.647, 7.493], [3.735, 7.748, 5.51], [1.76, 9.25, 9.76], [0.486, 8.895, 5.886], [9.531, 2.195, 10.034], [8.153, 5.583, 9.228], [1.92, 6.02, 6.69], [4.563, 8.34, 8.324], [7.837, 2.217, 12.166], [1.916, 9.595, 5.441], [3.578, 3.708, 10.165], [0.292, 7.362, 5.316], [5.393, 6.902, 13.914], [6.238, 1.947, 11.892], [8.717, 0.44, 6.017], [3.476, 9.358, 5.891], [0.119, 4.393, 5.734], [10.071, 3.192, 6.728], [9.229, 2.819, 11.493], [9.642, 1.796, 6.016], [0.574, 0.648, 8.516], [2.319, 7.235, 11.424], [3.166, 9.614, 12.043], [5.432, 2.49, 13.22], [8.234, 5.179, 7.63], [8.292, 9.504, 11.937], [5.866, 0.78, 7.518], [6.481, 6.496, 21.852], [5.455, 5.406, 14.529], [4.732, 7.609, 21.561], [8.026, 7.887, 15.513], [6.479, 5.123, 23.324], [4.658, 5.093, 19.3], [1.233, 3.832, 22.952], [4.258, 8.782, 18.14], [2.982, 5.123, 23.323], [6.704, 9.15, 19.182], [8.232, 9.082, 22.948], [1.992, 2.115, 16.334], [1.234, 10.338, 21.365], [4.976, 0.735, 17.376], [8.348, 5.574, 18.945], [9.957, 6.527, 19.696], [2.98, 6.496, 21.85], [2.981, 10.373, 23.324], [9.982, 1.249, 21.848], [9.982, 5.126, 23.325], [2.982, 2.682, 23.379], [6.482, 7.932, 23.377], [1.138, 10.677, 19.035], [1.233, 5.087, 21.368], [0.132, 5.788, 16.003], [9.81, 9.795, 17.968], [4.846, 6.02, 17.522], [5.022, 3.272, 19.041], [6.823, 7.622, 13.921], [8.23, 5.087, 21.369], [8.232, 3.832, 22.952], [2.132, 10.627, 17.021], [9.982, 2.684, 23.376], [2.981, 7.932, 23.375], [4.732, 2.361, 21.562], [9.982, 7.935, 23.376], [1.966, 8.99, 14.807], [8.45, 2.704, 15.267], [8.055, 1.364, 17.603], [8.23, 10.337, 21.364], [9.885, 4.853, 17.664], [9.928, 1.025, 19.818], [5.631, 3.408, 16.164], [1.518, 8.739, 18.935], [8.231, 7.612, 21.56], [6.27, 8.619, 16.28], [6.411, 6.195, 19.635], [6.162, 2.345, 17.768], [1.746, 6.259, 17.143], [6.461, 1.124, 19.66], [9.366, 2.91, 17.128], [6.481, 1.246, 21.852], [2.997, 0.812, 19.66], [2.947, 3.496, 17.225], [9.981, 10.375, 23.318], [1.233, 9.082, 22.948], [4.731, 10.334, 21.367], [1.233, 2.364, 21.561], [8.296, 10.52, 19.112], [1.332, 6.865, 18.988], [4.733, 5.085, 21.366], [6.482, 2.682, 23.378], [6.482, 10.373, 23.323], [4.732, 9.08, 22.95], [3.03, 6.219, 19.746], [8.231, 2.363, 21.56], [2.981, 1.247, 21.852], [5.994, 7.697, 18.016], [1.231, 7.612, 21.56], [4.79, 10.398, 19.227], [9.981, 6.498, 21.852], [4.733, 3.831, 22.95], [7.729, 3.816, 18.154], [0.502, 1.922, 17.68], [1.518, 5.754, 14.445], [8.634, 5.77, 15.114], [3.977, 9.564, 16.061], [4.116, 7.568, 14.682], [10.075, 7.674, 15.988], [7.842, 6.88, 17.482], [9.131, 1.088, 14.14], [3.035, 3.287, 14.524], [8.86, 9.755, 15.003], [3.683, 5.046, 15.978], [10.222, 2.332, 12.692], [0.462, 3.587, 15.653], [1.789, 10.463, 13.26], [2.282, 7.424, 13.433], [0.338, 9.602, 16.105], [1.02, 3.821, 13.668], [7.123, 4.36, 15.142], [0.695, 0.973, 14.746]]}, "notes_on_the_results": {"known_limit": "Where our DFT code holds a lanthanide's 4f shell in the core, it uses pslibrary's PAW files with an added f projector. That projector was set by agreement with VASP, so a repeat in VASP isn't wholly independent. "}, "run_times": ["melt and quench of 2 cells with the learned potential PET-MAD, 64 runs (164 atoms): 1,989 to 6,169 s each on 4 vCPUs (AMD EPYC, Intel Xeon).", "r²SCAN relaxation in our DFT code, 128 runs (164 atoms): 141 to 1,187 s each on 16 vCPUs (AMD EPYC, Intel Xeon).", "HSE06 single point in our DFT code, 4 runs (164 atoms): 423 to 1,317 s each on 16 vCPUs (AMD EPYC, Intel Xeon)."]}